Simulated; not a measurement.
{"formula": "CsHg(NO3)Cl2", "space_group": "P6_3/mmc", "property": "band gap under pressure", "method": {"name": "r²SCAN, from cells of slightly less and more volume with the shape and atoms relaxed, at 0 K", "program": "dft", "known_error": "In our tests of r²SCAN on nine mostly stiff crystals without moments, the gap's dE/d ln V was on average 1.0 eV from the measured one and its dE/dP 7 meV per GPa, though a soft crystal's error per GPa can be many times that."}, "notes": ["The slopes leave out spin–orbit coupling, which can change them.", "The remaining notes are on the crystal's structure and ground state.", "The gap in r²SCAN is typically 20 to 30% too narrow, by our tests."], "structure": {"cell": {"a": 5.934, "c": 11.501}, "sites": [["Cs", "2a", 0, 0, 0], ["Hg", "2c", "1/3", "2/3", 0.25], ["N", "2d", "1/3", "2/3", 0.75], ["Cl", "4f", "1/3", "2/3", 0.0494], ["O", "6h", 0.7889, 0.5778, 0.25]], "relaxed_in": "r²SCAN", "starting_structure": "a calculated one from the Open Quantum Materials Database"}, "values": {"gap_slope_with_pressure_meV_per_GPa": 206, "gap_slope_with_log_volume_eV": -2.79, "least_direct_gap_slope_with_log_volume_eV": -2.79, "hydrostatic_bulk_modulus_GPa": 13.5}, "ground_state": {"method": "r²SCAN", "program": "dft", "energy_above_hull_meV_per_atom": 0, "band_gap_eV": 3.46, "band_gap_with_spin_orbit_eV": 3.46, "magnetic_order": "none"}, "notes_on_the_results": {"notes": ["With 2% less and more volume (steps of 0.02 in ln V), and the shape and atoms relaxed, the pressure changes by +0.30 and −0.24 GPa, which is a bulk modulus of 13.5 GPa. Each 1% of volume changes a by 0.13% and c by 0.74%.", "The r²SCAN gap changes by +57 meV when squeezed and by −55 meV when stretched, so dE/d ln V is −2.79 eV and dE/dP is 206.3 meV per GPa.", "The gap stays direct, so the least direct gap has nearly the same slope."]}, "run_times": {"this_property": ["r²SCAN relaxation in a fixed cell, 7 runs (16 atoms, 196 k-points): from 9 s (1 step) to 17 s (4 steps) on 16 vCPUs (AMD EPYC), summing to 82 s.", "r²SCAN single point with band energies, 3 runs (16 atoms, 32 k-points, bands at 34 k-points): 19 to 21 s each on 4 vCPUs (AMD EPYC), summing to 59 s.", "Together these used 26 vCPU-minutes."]}}